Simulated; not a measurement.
{"formula": "KTb(C2O4)(SO4)·H2O", "space_group": "P2_1/c", "property": "band gap", "method": {"name": "HSE06, without phonons or spin–orbit coupling", "program": "our DFT code", "known_error": "In our tests on crystals other than halides to which it gave 4 to 6 eV, HSE06 missed 14 measured band gaps by 0.4 eV on average, nearly always too narrow, and 28 edges of absorption by as much, either way."}, "notes": ["Real 4f levels can lie within the gap, and absorb light below it.", "The remaining notes are on the crystal's structure and ground state.", "Tb is calculated as trivalent, with its 4f electrons held in the core, so their moment and levels are left out. Its PAW file is pslibrary's, regenerated with an added f projector that was set by agreement with VASP."], "values": {"band_gap_eV": 5.06, "gap_type": "direct", "valence_top_at": "Γ", "conduction_bottom_at": "Γ", "least_direct_gap_eV": 5.06}, "structure": {"cell": {"a": 6.518, "b": 8.475, "c": 14.455, "beta": 112.95}, "sites": [["K", "4e", 0.037, 0.1504, 0.3021], ["Tb", "4e", 0.3302, 0.2441, 0.5854], ["H", "4e", 0.0334, 0.0375, 0.9199], ["H", "4e", 0.2678, 0.0341, 0.9158], ["C", "4e", 0.3659, 0.5338, 0.7327], ["C", "4e", 0.4118, 0.0383, 0.7794], ["S", "4e", 0.2631, 0.6657, 0.0274], ["O", "4e", 0.0541, 0.7432, 0.961], ["O", "4e", 0.175, 0.0938, 0.9434], ["O", "4e", 0.2172, 0.0511, 0.1705], ["O", "4e", 0.2461, 0.006, 0.5027], ["O", "4e", 0.2637, 0.1284, 0.7236], ["O", "4e", 0.3001, 0.6879, 0.1333], ["O", "4e", 0.3479, 0.6088, 0.8037], ["O", "4e", 0.3943, 0.5533, 0.3449], ["O", "4e", 0.4502, 0.7366, 0.0082]], "relaxed_in": "r²SCAN+rVV10", "starting_structure": "a calculated one from the Materials Project"}, "ground_state": {"method": "r²SCAN+rVV10", "program": "our DFT code", "energy_above_hull_meV_per_atom": 15, "band_gap_eV": 3.76, "magnetic_order_without_4f_moments": "none"}, "notes_on_the_results": {"notes": ["The remaining notes are on the crystal's structure and ground state.", "Tb's filled 4f level can really lie above the anions' bands, and narrow the gap greatly. Tb₂O₃'s measured optical gap is 3.8 eV (quoted by Gillen et al., arXiv:1208.0503), while in our test HSE06 gave 5.1 with Tb's 4f shell frozen."]}, "run_times": {"this_property": ["Our DFT code, HSE06 single point with band energies (64 atoms, 8 k-points, bands at 4 k-points): 6.6 min on 32 vCPUs (Intel Xeon)."]}}